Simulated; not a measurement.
{"formula": "Ce2Rh3Si5", "space_group": "Ibam", "property": "Bader charges", "method": {"name": "r²SCAN, with Bader's analysis of the density", "program": "our DFT code", "known_error": "In our tests on over 100 crystals, our DFT code's and VASP's mean charges of an element differed by 0.01 e in the median, and by about 0.3 e at most, in perchlorates, where our DFT code's match a calculation with all the electrons."}, "notes": ["Sites are numbered by element in the order of the structure's list, and are given only where an element's atoms differ by 0.05 e or more.", "A Bader charge is not an oxidation state: in a salt it's usually smaller, and in an alloy it also counts how the atoms share the space.", "Our own script averages the atoms' charges, and gives any maximum of the density on a bond between two like atoms of a non-metal or metalloid to those atoms.", "Electrons between the atoms, as in an electride, count as an atom's unless the density has a maximum there.", "The remaining notes are on the crystal's structure and ground state.", "r²SCAN leaves the 4f electron of trivalent Ce at the Fermi level, which can make an insulator a metal. A partly filled 4f shell has several states in r²SCAN, and a calculation can end in one that is up to 0.1 eV per atom above the lowest.", "r²SCAN can give a metal moments that are too large, or that the real one lacks, and can choose the wrong order."], "structure": {"cell": {"a": 9.911, "b": 11.698, "c": 5.835}, "sites": [["Ce", "8j", 0.2314, 0.3689, 0], ["Rh", "4a", 0, 0, 0.25], ["Rh", "8j", 0.1115, 0.6382, 0], ["Si", "4b", 0.5, 0, 0.25], ["Si", "8g", 0, 0.2257, 0.25], ["Si", "8j", 0.1513, 0.1076, 0]], "relaxed_in": "r²SCAN", "starting_structure": "a calculated one from the Materials Project"}, "values": {"mean_charges_e": {"Ce": 1.54, "Rh": -1.2, "Si": 0.1}, "charges_of_unlike_sites_e": {"Rh1": -0.96, "Rh2": -1.32, "Si1": 0.3, "Si2": 0.06, "Si3": 0.04}, "mean_basin_volumes_Å3": {"Ce": 18.9, "Rh": 19.4, "Si": 14.6}}, "ground_state": {"method": "r²SCAN", "program": "our DFT code", "energy_above_hull_meV_per_atom": 0, "magnetic_order": "antiferromagnetic"}, "run_times": {"this_property": ["Our DFT code, r²SCAN single point with Bader charges (40 atoms, 144 k-points, spin-polarised): 7.7 min on 32 vCPUs (AMD EPYC)."]}}